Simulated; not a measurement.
{"series": "CCHCHCO* → CCHCHC* + O* on Rh(111)", "what_changes": "the layer that covers the face", "about": "These values are gathered from the members' own records, and the series may have further members that aren't given here. A pair of members is compared in the methods that have both. The methods disagree on it if two put it in opposite orders, each by more than any stated margin, and it's otherwise too close to tell if one is within that margin. Signs are counted likewise. A percentage is null where the mean size is within the margin. Agreement between methods doesn't show that they're right.", "quantities": [{"quantity": "the top above the reactants, in eV", "methods_and_checks": ["Plane-wave PAW DFT. rev-vdW-DF2 made the structures and vibrations, from starts that learned potentials proposed, and r²SCAN+rVV10, optB88-vdW and RPBE are single points on those structures. optB88-vdW is close kin to rev-vdW-DF2, so their agreement shows little. RPBE has no dispersion, so it binds large fragments too weakly, to the slab and to each other. A star marks what is adsorbed. Energies are electronic, with no zero-point energy unless they say so. PET-MAD ran with D3 dispersion. A covered cell keeps its whole layer, and no barrier to getting through that is counted. Against 15 barriers of small molecules on Ru, Rh, Ir and NiAl, derived from measurements (three are those of functionals that match molecular beams, one of them RPBE), the mean absolute error was 0.41 eV (46% of the mean size) in rev-vdW-DF2, 0.50 (55%) in r²SCAN+rVV10, 0.35 (39%) in optB88-vdW and 0.16 (18%) in RPBE. On average rev-vdW-DF2 put the 7 from the gas 0.56 eV (77%) too low, the 5 splittings on the surface 0.29 eV (31%) too low and the 3 recombinations 0.28 eV (22%) too high. In rev-vdW-DF2, 29 differences between them of over 0.2 eV (0.87 on average) were 58% off, and 86% had the right sign. So rev-vdW-DF2 missed our pass mark (0.2 eV and 25%, with differences under 50% off and 85% right in sign). RPBE met it. Trends between faces are barely tested. No measured case had a halogen, a precursor or a large ligand, or was on Mo or a silicide. That check is of clean faces. Among spectators only two values were checked, water's binding among O on Ru and CO's barrier to burning among O on Rh (with 0.44 of a layer, against the measured 0.5), and the mean absolute error was 0.18 eV (20% of the mean size) in rev-vdW-DF2, 0.33 (37%) in r²SCAN+rVV10, 0.18 (21%) in optB88-vdW and 0.27 (30%) in RPBE. These are too few for a pass."], "members": [{"member": "none", "rev-vdW-DF2": 1.73, "r²SCAN+rVV10": 1.87, "optB88-vdW": 1.67, "RPBE": 1.71}, {"member": "O*, 6 in the cell, or 6.0 a nm²", "note": "Its own record lists doubts. ", "rev-vdW-DF2": 2.09, "r²SCAN+rVV10": 1.96, "optB88-vdW": 2.25, "RPBE": 2.6}], "agreement": {"margin": 0.05, "all methods but RPBE": {"on_each_member's_sign": {"agree": 2, "disagree": 0}, "on_each_pair's_order": {"agree": 1, "disagree": 0}}, "all methods": {"on_each_member's_sign": {"agree": 2, "disagree": 0}, "on_each_pair's_order": {"agree": 1, "disagree": 0}}, "r²SCAN+rVV10 against rev-vdW-DF2": {"on_each_member's_sign": {"agree": 2, "disagree": 0}, "on_each_pair's_order": {"agree": 1, "disagree": 0}, "mean_difference": 0.005, "mean_absolute_difference_as_percent_of_the_mean_size": 7.1, "mean_absolute_difference_in_changes_between_members_as_percent_of_their_mean_size": 75.0}, "optB88-vdW against rev-vdW-DF2": {"on_each_member's_sign": {"agree": 2, "disagree": 0}, "on_each_pair's_order": {"agree": 1, "disagree": 0}, "mean_difference": 0.05, "mean_absolute_difference_as_percent_of_the_mean_size": 5.8, "mean_absolute_difference_in_changes_between_members_as_percent_of_their_mean_size": 61.1}, "RPBE against rev-vdW-DF2": {"on_each_member's_sign": {"agree": 2, "disagree": 0}, "on_each_pair's_order": {"agree": 1, "disagree": 0}, "mean_difference": 0.245, "mean_absolute_difference_as_percent_of_the_mean_size": 13.9, "mean_absolute_difference_in_changes_between_members_as_percent_of_their_mean_size": 147.2}}}]}